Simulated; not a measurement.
{"material": "amorphous Si₀.₉Mg₀.₁O₁.₁₆N₀.₅ on GaN", "family": "amorphous insulators on GaN and silicon carbide", "design": {"channel": "GaN", "host": "Si", "guest": "Mg", "share": 0.1, "nitrogen": 0.3}, "what": "one cell of amorphous Si₀.₉Mg₀.₁O₁.₁₆N₀.₅", "formula": "Mg5N24O55Si43", "method": "Quenched from the melt with the learned potential PET-MAD, which also gave the vibrations, and relaxed with its cell in r²SCAN (our DFT code). The gap with vibrations is from one snapshot, so its difference from the gap at rest is noisy. A gap is at Γ. It passes over one filled level for every 20 anions, and up to as many empty ones that are spread over fewer than ten atoms. The optical permittivity is from r²SCAN in VASP.", "check_against_measurements": {"summary": "Barriers for holes were compared with 18 photoemission values from three groups, mostly of simple oxides on GaN. A change of insulator within one group's values was 0.63 eV off, against 1.03 eV for predicting no change, but among the metal oxides alone it was hardly better than predicting no change. Barriers for electrons failed the same check (1.6 eV off, no better than no change), and oxynitrides, the interface's own dipole and the other properties are unchecked.", "properties": {"barrier for holes": {"bar": "missed, with an error in a change of 0.63 eV, where 0.5 was allowed and predicting no change gives 1.03", "least_change_taken_as_resolved": "0.65 eV"}}, "failed": {"barrier for electrons": "an error in a change of 1.63 eV, against a bar of 0.50 and 1.60 for predicting no change"}}, "known_limit": "Against 12 measured cases on GaN and SiC, ten of this method's conduction edges were within about 0.8 eV, as often high as low. MgO's was about 3 eV too low, and that of an oxide of Al and Ti 1.5 eV too high. So a change in the barrier for electrons between insulators was no better than predicting none.", "caveats": ["By our own rule, a cell is partly crystallised if its cations' strongest Bragg peak is over half a perfect crystal's. Glassy ones have 0.15 to 0.4 of it, and some lie between.", "The hybrid's gaps of these glasses can miss those of real films by about 2 eV either way. Silica's is 9.9 eV against a measured 8.9 (Afanas'ev and Stesmans, 2000), and MgO's barriers on GaN are 2.3 eV for holes and 0.1 for electrons, against a measured 1.2 and 2.8 (Supardan and colleagues, 2019)."], "quench_ps": 13.8, "partly_crystallised": false, "density_g_cm3": 2.442, "optical_permittivity_zz": 2.584, "gap_ev": {"r2scan": 3.794, "hse06": 4.72, "dielectric_dependent_pbe0": 6.689, "dielectric_dependent_pbe0_with_vibrations": 6.651}, "cations": {"Mg": {"anions_around": 4.2, "median_bond_angstrom": 2.059}, "Si": {"anions_around": 3.977, "median_bond_angstrom": 1.647}}, "largest_force_left_ev_angstrom": 0.022, "structure_from_learned_potential": {"lattice_angstrom": [[12.028, 0.0, 0.0], [0.0, 12.028, 0.0], [0.0, 0.0, 12.028]], "sites_fractional": [["O", 0.5173, 0.2512, 0.2135], ["O", 0.1676, 0.3703, 0.3693], ["N", 0.6646, 0.4447, 0.1889], ["O", 0.4812, 0.3295, 0.8644], ["N", 0.7148, 0.4071, 0.6098], ["O", 0.4014, 0.2392, 0.4004], ["O", 0.7114, 0.1121, 0.1601], ["Si", 0.8389, 0.5997, 0.458], ["N", 0.5254, 0.5628, 0.5525], ["O", 0.2481, 0.1799, 0.9886], ["O", 0.3632, 0.4973, 0.7054], ["N", 0.29, 0.2708, 0.2017], ["N", 0.1626, 0.7857, 0.6404], ["N", 0.1605, 0.0554, 0.7107], ["Si", 0.8202, 0.0928, 0.0824], ["O", 0.8439, 0.7935, 0.961], ["Si", 0.0759, 0.0803, 0.8159], ["Si", 0.8916, 0.2421, 0.896], ["Si", 0.5729, 0.3506, 0.1357], ["Si", 0.6592, 0.5376, 0.6163], ["O", 0.9268, 0.3236, 0.9994], ["Si", 0.8962, 0.8042, 0.3087], ["Si", 0.3959, 0.2147, 0.2711], ["Si", 0.4284, 0.9535, 0.7602], ["Si", 0.4618, 0.2286, 0.5257], ["Si", 0.7708, 0.4225, 0.2865], ["Si", 0.1851, 0.3623, 0.2359], ["O", 0.5725, 0.7883, 0.5593], ["N", 0.3647, 0.0738, 0.8159], ["Si", 0.5911, 0.5418, 0.1096], ["Si", 0.1263, 0.6987, 0.747], ["Si", 0.5502, 0.239, 0.9245], ["O", 0.8512, 0.9642, 0.0859], ["O", 0.6549, 0.7417, 0.8581], ["Si", 0.4155, 0.4761, 0.5768], ["Si", 0.926, 0.1552, 0.5311], ["Mg", 0.8118, 0.2, 0.2876], ["N", 0.3489, 0.9823, 0.0428], ["O", 0.3474, 0.6439, 0.2426], ["O", 0.0284, 0.8398, 0.2989], ["Si", 0.2806, 0.1304, 0.7059], ["N", 0.5642, 0.9688, 0.7137], ["Si", 0.387, 0.0054, 0.5314], ["N", 0.3897, 0.7062, 0.6641], ["Si", 0.8326, 0.9867, 0.4557], ["O", 0.2107, 0.4845, 0.1881], ["Mg", 0.0881, 0.9381, 0.6131], ["N", 0.5946, 0.2108, 0.5221], ["O", 0.3977, 0.0786, 0.2312], ["N", 0.7317, 0.9432, 0.5497], ["Si", 0.2197, 0.6009, 0.2524], ["Si", 0.0135, 0.5081, 0.6134], ["O", 0.4217, 0.8644, 0.8635], ["Si", 0.828, 0.3452, 0.6788], ["Mg", 0.0842, 0.2804, 0.6833], ["N", 0.0432, 0.8426, 0.0734], ["O", 0.635, 0.5699, 0.9844], ["N", 0.0942, 0.2937, 0.1481], ["O", 0.7277, 0.3257, 0.3812], ["Si", 0.1931, 0.4731, 0.4538], ["O", 0.453, 0.8266, 0.2776], ["O", 0.1369, 0.452, 0.5751], ["Si", 0.5971, 0.9214, 0.5769], ["Si", 0.2932, 0.9982, 0.1751], ["O", 0.7416, 0.6233, 0.5536], ["O", 0.2451, 0.2584, 0.7322], ["O", 0.0592, 0.7681, 0.8445], ["O", 0.4347, 0.3442, 0.5984], ["Si", 0.4417, 0.7231, 0.1885], ["Mg", 0.3736, 0.3457, 0.7584], ["O", 0.9565, 0.4019, 0.6846], ["O", 0.1754, 0.5856, 0.3791], ["O", 0.4692, 0.1527, 0.0014], ["O", 0.8602, 0.7683, 0.1829], ["O", 0.5556, 0.6537, 0.1753], ["Si", 0.3557, 0.8546, 0.9807], ["O", 0.8187, 0.8505, 0.7487], ["O", 0.0674, 0.9791, 0.9032], ["Si", 0.3411, 0.8497, 0.3563], ["O", 0.4616, 0.6198, 0.861], ["Si", 0.5988, 0.6199, 0.8632], ["O", 0.0468, 0.2006, 0.5513], ["O", 0.1418, 0.6876, 0.1893], ["Si", 0.4722, 0.7004, 0.5483], ["O", 0.6415, 0.5593, 0.7509], ["O", 0.1835, 0.076, 0.1645], ["O", 0.326, 0.4851, 0.4796], ["Si", 0.0989, 0.8513, 0.9425], ["N", 0.877, 0.3555, 0.2294], ["Si", 0.1971, 0.2017, 0.115], ["O", 0.2379, 0.6432, 0.8098], ["N", 0.3563, 0.7617, 0.4703], ["Si", 0.7056, 0.2897, 0.5172], ["N", 0.8668, 0.1124, 0.4113], ["O", 0.614, 0.1524, 0.8464], ["Si", 0.1162, 0.8187, 0.1985], ["O", 0.4124, 0.7672, 0.0643], ["O", 0.8114, 0.3108, 0.8098], ["N", 0.9492, 0.5373, 0.5017], ["O", 0.3142, 0.969, 0.4214], ["O", 0.8198, 0.1415, 0.9565], ["N", 0.004, 0.1936, 0.8241], ["O", 0.2289, 0.8231, 0.9565], ["O", 0.7751, 0.0584, 0.7375], ["O", 0.7792, 0.5386, 0.3515], ["Si", 0.659, 0.0364, 0.8008], ["Si", 0.2965, 0.794, 0.6044], ["N", 0.3535, 0.9216, 0.6411], ["Si", 0.8983, 0.8406, 0.0754], ["Si", 0.3522, 0.0972, 0.9553], ["O", 0.9181, 0.161, 0.1478], ["Mg", 0.5543, 0.1039, 0.1375], ["O", 0.6893, 0.9478, 0.901], ["N", 0.8253, 0.2387, 0.5859], ["N", 0.9309, 0.9934, 0.5788], ["Si", 0.3634, 0.6202, 0.7686], ["O", 0.4883, 0.4492, 0.0939], ["O", 0.873, 0.7198, 0.4057], ["O", 0.5135, 0.9831, 0.4898], ["N", 0.3681, 0.1331, 0.5875], ["Si", 0.7534, 0.8313, 0.8679], ["Si", 0.8199, 0.9559, 0.661], ["O", 0.0464, 0.5974, 0.7109], ["N", 0.2467, 0.8779, 0.2389], ["Si", 0.9508, 0.2967, 0.1309], ["O", 0.8267, 0.9123, 0.3441], ["O", 0.624, 0.283, 0.0295]]}, "structure_after_r2scan": {"lattice_angstrom": [[11.92, -0.042, -0.001], [-0.042, 12.407, 0.084], [-0.001, 0.084, 11.706]], "sites_fractional": [["O", 0.5201, 0.2541, 0.2134], ["O", 0.1664, 0.3726, 0.3667], ["N", 0.6632, 0.4441, 0.1881], ["O", 0.4814, 0.3183, 0.8572], ["N", 0.7098, 0.4073, 0.6127], ["O", 0.3962, 0.2486, 0.4003], ["O", 0.713, 0.1129, 0.1663], ["Si", 0.8418, 0.5956, 0.4551], ["N", 0.5236, 0.5646, 0.5515], ["O", 0.2487, 0.1769, 0.9865], ["O", 0.3628, 0.4983, 0.7083], ["N", 0.2924, 0.2763, 0.1963], ["N", 0.1636, 0.7857, 0.6443], ["N", 0.1608, 0.0544, 0.7066], ["Si", 0.8236, 0.0917, 0.089], ["O", 0.8401, 0.7989, 0.9675], ["Si", 0.0687, 0.076, 0.8081], ["Si", 0.8902, 0.2352, 0.894], ["Si", 0.5735, 0.3521, 0.131], ["Si", 0.6579, 0.536, 0.6164], ["O", 0.9282, 0.3171, 0.9942], ["Si", 0.9036, 0.8018, 0.3168], ["Si", 0.3961, 0.2198, 0.2695], ["Si", 0.4299, 0.9556, 0.7604], ["Si", 0.4588, 0.2325, 0.5263], ["Si", 0.7733, 0.4246, 0.2835], ["Si", 0.1872, 0.3658, 0.23], ["O", 0.573, 0.7887, 0.5581], ["N", 0.3663, 0.0721, 0.8147], ["Si", 0.5891, 0.5399, 0.1107], ["Si", 0.1241, 0.6961, 0.7491], ["Si", 0.5527, 0.2336, 0.9222], ["O", 0.8541, 0.9669, 0.0955], ["O", 0.6516, 0.7433, 0.8595], ["Si", 0.4144, 0.4764, 0.576], ["Si", 0.9229, 0.1623, 0.5291], ["Mg", 0.8074, 0.2068, 0.2881], ["N", 0.3483, 0.9841, 0.0461], ["O", 0.3469, 0.6425, 0.2462], ["O", 0.0381, 0.8287, 0.3071], ["Si", 0.2805, 0.1291, 0.7042], ["N", 0.5663, 0.9692, 0.7115], ["Si", 0.3902, 0.0061, 0.5287], ["N", 0.3906, 0.706, 0.6682], ["Si", 0.8391, 0.9895, 0.4566], ["O", 0.21, 0.487, 0.1824], ["Mg", 0.0923, 0.9341, 0.6127], ["N", 0.5924, 0.214, 0.5206], ["O", 0.397, 0.0863, 0.2348], ["N", 0.7346, 0.9416, 0.5477], ["Si", 0.2179, 0.6, 0.2487], ["Si", 0.0123, 0.5051, 0.6164], ["O", 0.4272, 0.8694, 0.867], ["Si", 0.8253, 0.3469, 0.6808], ["Mg", 0.0844, 0.2817, 0.6816], ["N", 0.0439, 0.8471, 0.0742], ["O", 0.6403, 0.5708, 0.9858], ["N", 0.0962, 0.2947, 0.1442], ["O", 0.727, 0.3317, 0.3807], ["Si", 0.1885, 0.4724, 0.4527], ["O", 0.4564, 0.8227, 0.2761], ["O", 0.136, 0.4482, 0.5799], ["Si", 0.5989, 0.9187, 0.574], ["Si", 0.2913, 0.0032, 0.1799], ["O", 0.743, 0.6169, 0.5513], ["O", 0.2446, 0.253, 0.7303], ["O", 0.0537, 0.7599, 0.848], ["O", 0.4317, 0.3471, 0.5978], ["Si", 0.4404, 0.721, 0.1886], ["Mg", 0.3657, 0.3476, 0.7608], ["O", 0.9542, 0.4031, 0.6925], ["O", 0.1683, 0.5822, 0.377], ["O", 0.4711, 0.1515, 0.005], ["O", 0.8616, 0.771, 0.1892], ["O", 0.5523, 0.6499, 0.1734], ["Si", 0.353, 0.8605, 0.9824], ["O", 0.8178, 0.8511, 0.751], ["O", 0.0482, 0.9694, 0.8867], ["Si", 0.344, 0.8495, 0.3553], ["O", 0.4613, 0.6175, 0.867], ["Si", 0.5994, 0.6227, 0.865], ["O", 0.0455, 0.2049, 0.5474], ["O", 0.1467, 0.6895, 0.1819], ["Si", 0.4726, 0.7005, 0.5487], ["O", 0.6438, 0.5627, 0.7526], ["O", 0.1838, 0.0826, 0.1716], ["O", 0.3229, 0.4871, 0.4776], ["Si", 0.093, 0.8513, 0.9369], ["N", 0.8775, 0.3559, 0.226], ["Si", 0.1982, 0.2035, 0.1149], ["O", 0.2351, 0.6395, 0.8139], ["N", 0.3561, 0.7631, 0.4706], ["Si", 0.7019, 0.2942, 0.5178], ["N", 0.862, 0.1144, 0.4111], ["O", 0.6164, 0.1458, 0.8478], ["Si", 0.1207, 0.8162, 0.198], ["O", 0.4039, 0.7679, 0.0643], ["O", 0.8054, 0.303, 0.8111], ["N", 0.9493, 0.5276, 0.4985], ["O", 0.3173, 0.9667, 0.4175], ["O", 0.8213, 0.1361, 0.9584], ["N", 0.0025, 0.189, 0.8196], ["O", 0.2265, 0.8362, 0.944], ["O", 0.7792, 0.0546, 0.7385], ["O", 0.7842, 0.5402, 0.343], ["Si", 0.6607, 0.0337, 0.8016], ["Si", 0.2988, 0.7952, 0.6077], ["N", 0.3551, 0.9212, 0.64], ["Si", 0.898, 0.8463, 0.0813], ["Si", 0.3538, 0.0963, 0.9562], ["O", 0.9203, 0.1633, 0.1524], ["Mg", 0.5548, 0.1051, 0.1473], ["O", 0.6865, 0.9455, 0.905], ["N", 0.825, 0.2467, 0.5838], ["N", 0.9351, 0.994, 0.5798], ["Si", 0.362, 0.6184, 0.7723], ["O", 0.4872, 0.448, 0.0897], ["O", 0.8756, 0.7171, 0.4135], ["O", 0.517, 0.9824, 0.4842], ["N", 0.3698, 0.1308, 0.584], ["Si", 0.749, 0.8326, 0.8713], ["Si", 0.8226, 0.9544, 0.6621], ["O", 0.0448, 0.5972, 0.7091], ["N", 0.2482, 0.8801, 0.2377], ["Si", 0.9524, 0.2949, 0.1293], ["O", 0.8436, 0.9122, 0.3482], ["O", 0.6268, 0.285, 0.0254]]}, "run_times": ["r²SCAN and HSE06 on the channel's crystal in our DFT code (4 atoms): 11 s on 16 vCPUs (Intel Xeon).", "melt, quench and vibrations of the glass with PET-MAD, 6 runs (127 atoms): 2,541 to 2,855 s each on 4 vCPUs (AMD EPYC).", "r²SCAN relaxation of the glass in our DFT code, 6 runs (127 atoms): 111 to 355 s each on 16 vCPUs (AMD EPYC, Intel Xeon).", "levels of the glass in our DFT code, once with HSE06 and twice with dielectric-dependent PBE0, 6 runs (127 atoms): 191 to 591 s each on 16 vCPUs (AMD EPYC, Intel Xeon).", "melt and quench of the insulator on the channel with PET-MAD, 10 runs (306 atoms): 880 to 1,679 s each on 16 vCPUs (AMD EPYC, Intel Xeon).", "r²SCAN relaxation of the stack in our DFT code, 10 runs (396 atoms): 346 to 1,397 s each on 16 vCPUs (AMD EPYC, Intel Xeon)."]}